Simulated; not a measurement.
{"formula": "CuCrTe4", "space_group": "C2/m", "property": "Bader charges", "method": {"name": "r²SCAN+rVV10, with Bader's analysis of the density", "program": "our DFT code", "known_error": "In our tests on over 100 crystals, our DFT code's and VASP's mean charges of an element differed by 0.01 e in the median, and by about 0.3 e at most, in perchlorates, where our DFT code's match a calculation with all the electrons."}, "notes": ["Sites are numbered by element in the order of the structure's list, and are given only where an element's atoms differ by 0.05 e or more.", "A Bader charge is not an oxidation state: in a salt it's usually smaller, and in an alloy it also counts how the atoms share the space.", "Our own script averages the atoms' charges, and gives any maximum of the density on a bond between two like atoms of a non-metal or metalloid to those atoms.", "Electrons between the atoms, as in an electride, count as an atom's unless the density has a maximum there.", "The values leave out spin–orbit coupling.", "The remaining notes are on the crystal's structure and ground state.", "r²SCAN+rVV10 can give a metal moments that are too large, or that the real one lacks, and can choose the wrong order."], "caution": "The crystal's structure or ground state is in some doubt; see the notes after the results.", "structure": {"cell": {"a": 12.622, "b": 3.995, "c": 7.118, "beta": 121.53}, "sites": [["Cu", "2a", 0, 0, 0], ["Cr", "2d", 0, 0.5, 0.5], ["Te", "4i", 0.1152, 0, 0.4137], ["Te", "4i", 0.3526, 0, 0.0557]], "relaxed_in": "r²SCAN+rVV10", "starting_structure": "a calculated one from the Alexandria database"}, "values": {"mean_charges_e": {"Cu": 0.2, "Cr": 0.96, "Te": -0.29}, "charges_of_unlike_sites_e": {"Te1": -0.42, "Te2": -0.16}, "mean_basin_volumes_Å3": {"Cu": 14.6, "Cr": 12.3, "Te": 31.5}}, "ground_state": {"method": "r²SCAN+rVV10", "program": "our DFT code", "energy_above_hull_meV_per_atom": 54, "magnetic_order": "antiferromagnetic"}, "notes_on_the_results": {"notes": ["The remaining notes are on the crystal's structure and ground state.", "Another structure of this formula, one built by analogy with a form of AuCrTe₄, in space group P2/m, lies 29 meV per atom below the crystal."]}, "run_times": {"this_property": ["Our DFT code, r²SCAN+rVV10 single point with Bader charges (12 atoms, 320 k-points, spin-polarised): 33 s on 16 vCPUs (Intel Xeon)."]}}